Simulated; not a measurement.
{"title": "Selective deposition: binding and first reactions of PhPO₃H₂ [phenylphosphonic acid] on bare Cu(111)", "notation": "A star marks what is bound to the surface.", "series": [{"series": "Selective deposition: PhPO₃H₂ [phenylphosphonic acid] on each surface", "what_changes": "the surface"}, {"series": "Selective deposition: each inhibitor on bare Cu(111)", "what_changes": "the inhibitor"}], "method": {"slab": "The slab was cut from the bulk crystal, with 4 atomic layers. The lowest 2 are held at the bulk's places. For this record DFT relaxed all but the 32 held atoms of the slab's 64 (Cu₆₄), in a periodic cell of 10.07 by 10.07 Å at 120° (0.88 nm²) that is 27.5 Å high.", "dft": "Plane-wave PAW DFT, with a cutoff of 540 eV (around which the plane waves fade out), a 4×4 mesh of k-points shifted from Γ by 0.5 and 0.5 of a step, Gaussian smearing of 0.2 eV and a dipole correction. Each gas is one molecule in a box, at the same cutoff. Structures were converged on r²SCAN+rVV10's own forces, to 0.03 eV/Å unless a doubt says otherwise, by our optimiser, in which a learned potential only chooses the next point. Each energy is then a single point with a search for lower electronic states, magnetic ones included. The values in optB88-vdW, rev-vdW-DF2 and RPBE are such single points on r²SCAN+rVV10's structures, and not those methods' own minima or saddles. RPBE has no dispersion term, so can put a state that dispersion binds, as it does a large adsorbed molecule, far too high.", "search_for_poses": "Poses of the whole molecule were proposed by the learned potential PET-MAD-S 1.6.0 and another learned potential, from 240 starts and by brief heating. DFT relaxed 6 of the lowest. The bound state is the lowest that stayed whole, of those and of the reactions' own starts, and a lower one may exist.", "search_for_reactions": "The sorts of reaction were chosen by rule, from the molecule's groups and the face's sites. Each was searched with the potential PET-MAD (PET-MAD-S 1.6, learned from r²SCAN without spin), with D3(BJ) added, from many docked starts at a few sites of each kind and from the lowest poses, by climbing from half-made bonds and by driving them. DFT followed the likeliest paths of the likeliest sorts, going by their tops and by how firmly their products are held. A product is its own path's, and a lower one may lie at another site. A saddle has a negative curvature in DFT, and was followed down on both sides. No barrier was searched for between the gas, the bound state and a path's own start. A lower path, or another reaction altogether, may exist.", "warnings": "The optimiser's points go through the program's interface for dynamics, which can warn of a trajectory's energy whenever the search jumps to an unrelated structure. A real change of electronic state at a given structure shows against its single point, and is then listed as a doubt.", "states": "All of these are r²SCAN+rVV10's, unless a key names another method. An atom's number is its place in the cell, and a bonded neighbour is any atom within about 1.3 times the sum of the covalent radii, which at a saddle can be a mere contact. Energies count from the surface before the step, with any arriving gas far away. An imaginary wavenumber is from DFT's curvature along a direction that the optimiser's model gave, so its size is a lower limit. Where a molecule has no bound empty level, its LUMO is a state of its box. A d band's centre is taken from 10 eV below the Fermi level to 5 eV above. The dipole is the whole cell's, and is positive where its positive end is on top. Lists of vibrations hold the other atoms still, and so can give a smaller imaginary one. Positions are those of the molecule and the atoms that hold it, with the vacuum along +z."}, "known_errors": ["This method's transition states missed our check against measurements: r²SCAN+rVV10 put 18 of 19, mostly of small molecules on silicon and metals, lower against the gas than experiments do, and was off by 0.38 eV on average (76% of their mean size, or 3.7 decades in a rate at 250 °C), and rev-vdW-DF2 by 0.30 eV (59%). A second check judged r²SCAN+rVV10's mean errors by pass marks that we fixed beforehand. Its measurements are mostly of small molecules, and its desorptions mostly of weakly bound ones, near 200 K. The 55 free-energy barriers to desorption from metals were 22% off, mostly too high, which passes, but is no better than guessing one value for all (rev-vdW-DF2 was 30% off, mostly too low, and misses). Without Au and Ag r²SCAN+rVV10's error is 32%, which would miss. The 31 on bare oxides and graphite were 18% off, which passes (rev-vdW-DF2 was 29% off, and misses). The 20 prefactors of desorption were 1.5 decades off, mostly too high, which only just passes, but is no better than guessing one value for all. The 16 free-energy barriers to a first reaction on metals were 26% off, mostly too low, which misses (rev-vdW-DF2 was 26% off, mostly too low, and misses). The 14 free-energy barriers to a layer's decomposition on metals were 51% off, mostly too high, which misses, and is no better than guessing one value for all (rev-vdW-DF2 was 50% off, and misses). The worst was four times too high, in a perfect layer that left its fragments no free site, and 3 more layers gave no value. The 10 chances that a precursor reacts at a collision were 4.2 decades off, too high in 8, which misses, and is no better than guessing one value for all (rev-vdW-DF2 was 4.0 decades off, too high in 8, and misses). About half of those references are our estimates from the dose that saturates a face, whereas the calculation is for its best site. The 12 chances that H₂ or CH₄ reacts at a collision with a metal were 1.6 decades off, too high in 12, which passes (rev-vdW-DF2 was 1.0 decades off, too high in 10, and passes). The 43 full layers' densities were 27% off, which misses. On metals the outcome was right for 42 of 43 molecules that react on heating, and 18 of 27 that leave whole, which misses. Another 5 of its slowest cases hadn't ended. No rate was checked for a precursor of Mo, Ru or Hf, on a native oxide, or for any precursor on a layer.", "In r²SCAN+rVV10, 39 bound states moved by 0.02 eV on average (1% of the binding), and by 0.2 eV at most. The tops of 34 fastest reactions moved by 0.11 eV (11% of the barrier): four were lower by 0.1 to 0.5 eV, and three were higher, the worst by 0.8 and 1.2 eV. Once a slower reaction's top fell by 0.5 eV, which made it the fastest. Both searches share their potentials and their rules for sites, so they can miss the same path.", "Outside the rates, energies are electronic ones, extrapolated to no smearing, with no zero-point, thermal or entropy terms and no spin–orbit coupling. They hold for this slab and coverage, and the slab's size wasn't varied for this case.", "The face is one ideal slab, without steps, defects or impurities other than any that its description names, and it carries one such molecule in each cell.", "These are calculated steps on ideal slabs, and no forecast of whether or where a film grows, even where the methods agree. A rule that we built on such steps called 22 of 50 published cases of selective deposition rightly (44%), where always saying “no selectivity” gets 25."], "binding": {"value": {"quantity": "adsorption energy, which is negative where it binds. With its sign turned it's the barrier to desorption, if none lies in the way of adsorption", "eV": {"r²SCAN+rVV10": -1.43, "optB88-vdW": -1.22, "rev-vdW-DF2": -1.06, "RPBE": 0.47}, "agreement": "The slab's 3 methods with dispersion agree on the sign, and span 0.37 eV, or 26% of r²SCAN+rVV10's value. RPBE, without dispersion, has the opposite sign to r²SCAN+rVV10."}, "relaxed_poses_above_the_lowest_in_r²SCAN+rVV10_eV": "0.00, 0.00, 0.01, 0.01, 0.01, 0.01. These are the relaxations' own energies, before any search for a lower magnetic state.", "held_by": "1 bond between its O and the face's Cu", "shortest_distances_Å": {"its O to the face's Cu": 2.08}, "states": {"the surface alone": {"bonded_neighbours_Å": {"Cu59": "9 Cu at 2.50 to 2.52"}, "bader_charges_e": {"Cu59": -0.03}, "work_function_eV": 4.93, "d_band_centres_from_the_fermi_level_eV": {"Cu59": -2.64}, "dipole_e_Å": 0.0}, "the free molecule": {"bonded_neighbours_Å": {"O65": "P66 1.47", "P66": "O65 1.47, O67 1.59, O68 1.61, C69 1.78"}, "bader_charges_e": {"O65": -1.53, "P66": 3.65}, "homo_lumo_gap_eV": {"r²SCAN+rVV10": 5.07}}, "the bound molecule": {"bonded_neighbours_Å": {"Cu59": "O65 2.08, 9 Cu at 2.53 to 2.58", "O65": "P66 1.49, Cu59 2.08", "P66": "O65 1.49, O68 1.58, O67 1.58, C69 1.78"}, "bader_charges_e": {"Cu59": 0.2, "O65": -1.52, "P66": 3.66, "sum over the atoms from the gas": -0.06}, "work_function_eV": 3.86, "dipole_e_Å": 0.52}}, "vibrations": {"method": "r²SCAN+rVV10, harmonic, with imaginary wavenumbers written as negative", "moving_atoms": "C6H7O3P", "zero_point_energy_less_the_reactants_eV": -0.02, "wavenumbers_per_cm": [3791, 3226, 3181, 3172, 3166, 3157, 3149, 1612, 1594, 1507, 1459, 1363, 1332, 1203, 1183, 1179, 1140, 1098, 1044, 1036, 1014, 1008, 1004, 982, 939, 934, 880, 859, 759, 716, 708, 625, 509, 502, 469, 460, 393, 375, 343, 297, 276, 188, 159, 131, 122, 94, 79, 60, 34, 30, 18]}, "positions_Å": "Cu59 -2.53 1.46 12.27; O65 -2.60 1.42 14.35; P66 -1.90 2.32 15.31; O67 -2.26 1.96 16.81; O68 -2.27 3.84 15.21; C69 -0.12 2.16 15.28; C70 0.71 3.28 15.29; C71 2.09 3.12 15.24; C72 2.64 1.84 15.18; C73 1.81 0.72 15.17; C74 0.43 0.88 15.22; H75 -3.20 1.78 16.94; H76 -2.36 4.17 14.28; H77 0.28 4.28 15.33; H78 2.74 3.99 15.23; H79 3.72 1.71 15.13; H80 2.24 -0.27 15.11; H81 -0.22 0.01 15.19"}, "reactions": [{"sort": "scission of its O–H bond", "equation": "PhPO₃H₂ → C₆H₆O₃P* + H*, by O–H scission", "reacting_bonds": {"where_the_path's_search_began": "over one Cu atom", "bonds_to_break": ["O68–H76"], "pairs_that_the_search_drew_together": ["H76–Cu64", "O68–Cu64"]}, "outcome": "One saddle was found on the path.", "values": [{"quantity": "barrier, from the bound molecule to the highest saddle", "eV": {"r²SCAN+rVV10": 0.5, "optB88-vdW": 0.6, "rev-vdW-DF2": 0.57, "RPBE": 0.77}, "agreement": "The slab's 3 methods with dispersion span 0.10 eV, or 20% of r²SCAN+rVV10's value."}, {"quantity": "energy of the highest saddle, from the reactants apart", "eV": {"r²SCAN+rVV10": -0.93, "optB88-vdW": -0.62, "rev-vdW-DF2": -0.49, "RPBE": 1.25}, "agreement": "The slab's 3 methods with dispersion agree on the sign, and span 0.44 eV, or 47% of r²SCAN+rVV10's value. RPBE, without dispersion, has the opposite sign to r²SCAN+rVV10."}, {"quantity": "reaction energy with all the products on the surface, from the reactants apart", "eV": {"r²SCAN+rVV10": -2.0, "optB88-vdW": -1.52, "rev-vdW-DF2": -1.36, "RPBE": 0.44}, "agreement": "The slab's 3 methods with dispersion agree on the sign, and span 0.64 eV, or 32% of r²SCAN+rVV10's value. RPBE, without dispersion, has the opposite sign to r²SCAN+rVV10."}], "states": [{"state": "the path's start", "is": "a minimum", "energy_eV": -1.4, "lengths_Å": {"O68–H76": 0.99, "H76–Cu64": 2.48, "O68–Cu64": 3.27}, "bonded_neighbours_Å": {"Cu64": "9 Cu at 2.47 to 2.55", "O68": "H76 0.99, P66 1.58", "H76": "O68 0.99"}, "bader_charges_e": {"Cu64": -0.08, "O68": -1.44, "H76": 0.59, "sum over the atoms from the gas": -0.07}, "work_function_eV": 3.58, "dipole_e_Å": 0.66, "other_bonds_since_the_reactants": "Cu59–O65 formed"}, {"state": "the saddle", "is": "a saddle", "energy_eV": -0.93, "lengths_Å": {"O68–H76": 1.4, "H76–Cu64": 1.88, "O68–Cu64": 2.89}, "imaginary_wavenumber_per_cm": 1166, "bonded_neighbours_Å": {"Cu64": "9 Cu at 2.46 to 2.58", "O68": "P66 1.52", "H76": "none"}, "bader_charges_e": {"Cu64": 0.03, "O68": -1.44, "H76": 0.12, "sum over the atoms from the gas": -0.51}, "work_function_eV": 4.05, "dipole_e_Å": 0.43, "other_bonds_since_the_reactants": "Cu59–O65 formed"}, {"state": "the path's end", "is": "a minimum", "energy_eV": -2.0, "lengths_Å": {"O68–H76": 3.68, "H76–Cu64": 1.71, "O68–Cu64": 3.06}, "bonded_neighbours_Å": {"Cu64": "H76 1.71, 9 Cu at 2.47 to 2.57", "O68": "P66 1.52, Cu63 2.01", "H76": "Cu64 1.71, Cu60 1.72, Cu61 1.75"}, "bader_charges_e": {"Cu64": 0.11, "O68": -1.5, "H76": -0.3, "sum over the atoms from the gas": -0.99}, "work_function_eV": 4.12, "dipole_e_Å": 0.4, "other_bonds_since_the_reactants": "Cu58–O65, Cu60–H76, Cu61–H76 and Cu63–O68 formed"}], "vibrations_at_its_top": {"method": "r²SCAN+rVV10, harmonic, with imaginary wavenumbers written as negative", "moving_atoms": "C6H7O3P", "zero_point_energy_less_the_reactants_eV": -0.21, "wavenumbers_per_cm": [3811, 3172, 3166, 3161, 3153, 3148, 1604, 1586, 1500, 1454, 1357, 1325, 1196, 1181, 1161, 1136, 1088, 1045, 1030, 1009, 1004, 999, 984, 936, 877, 867, 764, 739, 713, 710, 624, 542, 537, 508, 475, 421, 395, 353, 298, 282, 214, 170, 158, 143, 123, 87, 59, 51, 32, 26, -1175]}, "positions_Å": {"the saddle": "Cu59 -2.54 1.44 12.25; Cu64 -1.27 3.68 12.10; O65 -2.65 1.48 14.23; P66 -2.00 2.54 15.09; O67 -2.49 2.24 16.58; O68 -2.30 4.00 14.78; C69 -0.22 2.29 15.07; C70 0.66 3.38 15.07; C71 2.04 3.17 15.08; C72 2.55 1.88 15.09; C73 1.68 0.79 15.08; C74 0.30 0.99 15.07; H75 -2.44 3.03 17.13; H76 -2.45 4.31 13.43; H77 0.26 4.39 15.06; H78 2.71 4.02 15.08; H79 3.62 1.71 15.11; H80 2.07 -0.22 15.09; H81 -0.38 0.15 15.07", "the path's end": "Cu58 -1.29 -0.76 12.23; Cu60 -3.79 3.64 12.18; Cu61 -2.53 5.80 12.19; Cu63 0.00 1.51 12.20; Cu64 -1.28 3.68 12.15; O65 -1.27 -0.75 14.23; P66 -0.37 0.28 14.86; O67 -0.93 0.51 16.34; O68 -0.25 1.64 14.19; C69 1.29 -0.41 15.03; C70 2.40 0.44 15.01; C71 3.69 -0.09 15.12; C72 3.86 -1.46 15.28; C73 2.76 -2.30 15.33; C74 1.47 -1.78 15.19; H75 -0.72 1.38 16.67; H76 -2.54 4.33 13.13; H77 2.26 1.51 14.88; H78 4.55 0.57 15.09; H79 4.86 -1.87 15.36; H80 2.89 -3.37 15.44; H81 0.61 -2.44 15.20"}}, {"sort": "scission of one of its C–H bonds", "equation": "PhPO₃H₂ → C₆H₆O₃P* + H*, by C–H scission", "reacting_bonds": {"where_the_path's_search_began": "at a C bonded to two C and one H, over one Cu atom", "bonds_to_break": ["C73–H80"], "pairs_that_the_search_drew_together": ["H80–Cu55", "C73–Cu55"]}, "outcome": "One saddle was found on the path.", "values": [{"quantity": "barrier, from the bound molecule to the highest saddle", "eV": {"r²SCAN+rVV10": 1.66, "optB88-vdW": 1.98, "rev-vdW-DF2": 1.8, "RPBE": 2.14}, "agreement": "The slab's 3 methods with dispersion span 0.32 eV, or 19% of r²SCAN+rVV10's value."}, {"quantity": "energy of the highest saddle, from the reactants apart", "eV": {"r²SCAN+rVV10": 0.22, "optB88-vdW": 0.75, "rev-vdW-DF2": 0.73, "RPBE": 2.61}, "agreement": "The slab's 3 methods with dispersion agree on the sign, and span 0.53 eV, or 241% of r²SCAN+rVV10's value. RPBE, without dispersion, has the same sign as r²SCAN+rVV10."}, {"quantity": "reaction energy with all the products on the surface, from the reactants apart", "eV": {"r²SCAN+rVV10": -0.59, "optB88-vdW": 0.02, "rev-vdW-DF2": 0.03, "RPBE": 1.87}, "agreement": "The slab's 3 methods with dispersion lie on both sides of zero, and span 0.62 eV, or 105% of r²SCAN+rVV10's value. RPBE, without dispersion, has the opposite sign to r²SCAN+rVV10."}], "states": [{"state": "the saddle", "is": "a saddle", "energy_eV": 0.22, "lengths_Å": {"C73–H80": 1.76, "H80–Cu55": 1.55, "C73–Cu55": 2.0}, "imaginary_wavenumber_per_cm": 1117, "bonded_neighbours_Å": {"Cu55": "H80 1.55, C73 2.00, 9 Cu at 2.47 to 2.61", "C73": "C72 1.41, C74 1.41, Cu55 2.00", "H80": "Cu55 1.55"}, "bader_charges_e": {"Cu55": 0.13, "C73": -0.23, "H80": -0.06, "sum over the atoms from the gas": -0.47}, "work_function_eV": 3.7, "dipole_e_Å": 0.61, "other_bonds_since_the_reactants": "Cu59–C74 and Cu64–O65 formed"}, {"state": "the path's end", "is": "a minimum", "energy_eV": -0.59, "lengths_Å": {"C73–H80": 2.99, "H80–Cu55": 1.75, "C73–Cu55": 2.0}, "bonded_neighbours_Å": {"Cu55": "H80 1.75, C73 2.00, 9 Cu at 2.48 to 2.74", "C73": "C74 1.42, C72 1.42, Cu55 2.00, Cu54 2.32, Cu59 2.37", "H80": "Cu51 1.70, Cu56 1.70, Cu55 1.75"}, "bader_charges_e": {"Cu55": 0.25, "C73": -0.28, "H80": -0.29, "sum over the atoms from the gas": -0.83}, "work_function_eV": 3.83, "dipole_e_Å": 0.54, "other_bonds_since_the_reactants": "Cu51–H80, Cu54–C73, Cu56–H80, Cu59–C73, Cu59–C74 and Cu64–O65 formed"}]}], "rates": {"about": "Rates are by transition-state theory, from each named method's energies on r²SCAN+rVV10's structures, with a value for each temperature. The spread is the range of the methods' logarithms. rev-vdW-DF2 and optB88-vdW are close kin, so their agreement shows little. Gases are ideal, with their translation, rigid rotation, symmetry number and spin. Calculated vibrations are r²SCAN+rVV10's harmonic ones, of the whole molecule and of the surface's light atoms that it engages. A small imaginary one counts as real, and any under 50 cm⁻¹ is raised to that. Estimated vibrations come from a rule of ours, which turns a gas's rigid motions into soft vibrations and is fitted to calculated ones, so their prefactors are only typical ones. On 919 calculated states, most of them outside that fit, it misses the free energy's thermal part by 12% on average (about 13-fold in a rate at 280 °C), and by far more with bulky ligands, so it's shifted to match a like calculated state where there is one. Every site is taken to cover 0.2 nm², to match the calculated one, to ignore its neighbours and to trap each molecule that strikes it while it's empty. Desorption follows from that by detailed balance. “At once” marks a constant over kT/h, about 10¹³ s⁻¹, where this theory fails and no spread is given. A reaction's rate is how fast an unreacted site is converted for good, if that were its only reaction. A product can fall back until its by-product leaves, or until a further step uses it up, which is assumed to take a second. Only the time that a site spends unreacted is counted, so a rate can exceed that step's. An H atom that splits off an arriving molecule on a metal is assumed not to return. The rate includes the wait for a molecule, so it can't exceed the collisions, and methods that all reach that limit may still differ on the barrier. Tunnelling, other conformers and a weakly bound molecule's free gliding are left out, so the spread isn't the whole error. These are single steps on an ideal face, and not rates of growth.", "celsius": [150, 250, 350, 450], "gas_pressure_Pa": 10, "log10_collisions_with_a_site_per_second": [4.3, 4.3, 4.2, 4.2], "the_whole_molecule": {"vibrations": "calculated", "entropy_of_adsorption_J_per_mol_K_at_250_C_and_1_bar": -190, "desorption": {"log10_prefactor_per_second_at_250_C": 18.0, "arrhenius_activation_energy_eV_at_250_C": {"r²SCAN+rVV10": 1.37, "rev-vdW-DF2": 1.0, "optB88-vdW": 1.16}, "log10_rate_constant_per_second": {"r²SCAN+rVV10": [1.6, 4.8, 6.9, 8.4], "rev-vdW-DF2": [6.1, 8.4, 9.9, 11.0], "optB88-vdW": [4.1, 6.8, 8.6, 9.8], "spread": [4.5, 3.6, 3.0, 2.6]}}, "log10_share_of_sites_taken_if_it_did_not_react": {"r²SCAN+rVV10": [0.0, -0.6, -2.7, -4.2], "rev-vdW-DF2": [-1.8, -4.1, -5.7, -6.8], "optB88-vdW": [-0.2, -2.5, -4.4, -5.6], "spread": [1.8, 3.5, 3.0, 2.6]}}, "reactions": [{"equation": "PhPO₃H₂ → C₆H₆O₃P* + H*, by O–H scission", "note": "By r²SCAN+rVV10 at 350 °C its H could return within a second, so its rate holds only if that H is carried off.", "vibrations": "calculated", "over_its_transition_state_from_the_bound_molecule": {"log10_prefactor_per_second_at_250_C": 13.0, "arrhenius_activation_energy_eV_at_250_C": {"r²SCAN+rVV10": 0.34, "rev-vdW-DF2": 0.41, "optB88-vdW": 0.44}, "log10_rate_constant_per_second": {"r²SCAN+rVV10": [8.9, 9.7, 10.2, 10.6], "rev-vdW-DF2": [8.2, 9.1, 9.7, 10.2], "optB88-vdW": [7.8, 8.8, 9.5, 10.0], "spread": [1.1, 0.9, 0.7, 0.6]}}, "log10_reverse_rate_constant_per_second": {"r²SCAN+rVV10": [1.5, 3.8, 5.4, 6.6], "rev-vdW-DF2": [4.0, 5.9, 7.1, 8.1], "optB88-vdW": [3.7, 5.6, 6.9, 7.8], "spread": [2.5, 2.1, 1.7, 1.5]}, "log10_chance_that_a_colliding_molecule_reacts_before_it_leaves": {"r²SCAN+rVV10": [0.0, 0.0, 0.0, 0.0], "rev-vdW-DF2": [0.0, -0.1, -0.4, -0.8], "optB88-vdW": [0.0, 0.0, -0.1, -0.2], "spread": [0.0, 0.1, 0.4, 0.8]}, "log10_rate_per_site_per_second_if_it_were_the_only_reaction": {"r²SCAN+rVV10": [4.3, 4.3, 4.2, 4.2], "rev-vdW-DF2": [4.3, 4.2, 3.8, 3.3], "optB88-vdW": [4.3, 4.3, 4.2, 4.0], "spread": [0.0, 0.1, 0.4, 0.9]}}, {"equation": "PhPO₃H₂ → C₆H₆O₃P* + H*, by C–H scission", "note": "By r²SCAN+rVV10 at 150 °C its H could return within a second, so its rate holds only if that H is carried off.", "vibrations": "calculated and estimated", "over_its_transition_state_from_the_bound_molecule": {"log10_prefactor_per_second_at_250_C": 13.0, "log10_rate_constant_per_second": {"r²SCAN+rVV10": [-4.8, -1.4, 0.9, 2.6], "rev-vdW-DF2": [-6.5, -2.7, -0.2, 1.6], "optB88-vdW": [-8.6, -4.5, -1.7, 0.4], "spread": [3.8, 3.1, 2.6, 2.2]}}, "log10_rate_per_site_per_second_if_it_were_the_only_reaction": {"r²SCAN+rVV10": [-4.8, -2.0, -1.7, -1.6], "rev-vdW-DF2": [-8.2, -6.8, -5.9, -5.1], "optB88-vdW": [-8.8, -7.0, -6.0, -5.3], "spread": [4.0, 5.0, 4.3, 3.7]}}]}, "run_times": ["placing of the adsorbate's starts, by geometry alone: 3 s on 4 vCPUs (AMD EPYC).", "relaxations with a learned potential, and not DFT, 2 runs (81 atoms): 1 to 43 s each on one shared H100.", "anneals by molecular dynamics, and relaxations with a learned potential, and not DFT, 3 runs (81 atoms): 45 to 62 s each on one shared H100.", "search for poses with the learned potential PET-MAD-S 1.6.0 and D3 (81 atoms): 1,971 s on 16 vCPUs (AMD EPYC).", "r²SCAN+rVV10 relaxation, with the learned potential PET-MAD choosing the steps, 9 runs (64 to 81 atoms): 85 to 1,322 s each on 16 vCPUs (AMD EPYC, Intel Xeon).", "r²SCAN+rVV10 single point, with a search for lower electronic states, 10 runs (64 to 81 atoms): 797 to 2,505 s each on 16 vCPUs (AMD EPYC, Intel Xeon).", "r²SCAN+rVV10 relaxation of a molecule in the DFT code, with the learned potential PET-MAD choosing the steps (17 atoms): 29 s on 8 vCPUs (AMD EPYC).", "r²SCAN+rVV10 single point of a molecule in the DFT code, with a search for lower electronic states (17 atoms): 55 s on 8 vCPUs (AMD EPYC).", "search for the step's paths with the learned potential PET-MAD and D3(BJ), 2 runs (81 atoms): 1,553 to 2,300 s each on 16 vCPUs (AMD EPYC, Intel Xeon).", "r²SCAN+rVV10 search for saddles and their ends in the DFT code, with the learned potential PET-MAD choosing the steps, 2 runs (81 atoms): 5,655 to 7,486 s each on 32 vCPUs (Intel Xeon).", "rev-vdW-DF2 single point of a molecule in the DFT code, with a search for lower electronic states (17 atoms): 54 s on 8 vCPUs (AMD EPYC).", "optB88-vdW single point of a molecule in the DFT code, with a search for lower electronic states (17 atoms): 43 s on 8 vCPUs (AMD EPYC).", "RPBE single point of a molecule in the DFT code, with a search for lower electronic states (17 atoms): 34 s on 8 vCPUs (AMD EPYC).", "rev-vdW-DF2 single point, with a search for lower electronic states, 2 runs (64 to 81 atoms): 259 to 1,965 s each on 16 vCPUs (AMD EPYC, Intel Xeon).", "optB88-vdW single point, with a search for lower electronic states, 2 runs (64 to 81 atoms): 250 to 612 s each on 16 vCPUs (AMD EPYC, Intel Xeon).", "RPBE single point, with a search for lower electronic states, 2 runs (64 to 81 atoms): 344 to 535 s each on 16 vCPUs (AMD EPYC, Intel Xeon).", "rev-vdW-DF2 single points on 3 structures in the DFT code, with a search for lower electronic states, 2 runs (81 atoms): 1,241 to 3,874 s each on 16 vCPUs (AMD EPYC, Intel Xeon).", "optB88-vdW single points on 3 structures in the DFT code, with a search for lower electronic states, 2 runs (81 atoms): 3,475 to 4,295 s each on 16 vCPUs (Intel Xeon).", "RPBE single points on 3 structures in the DFT code, with a search for lower electronic states, 2 runs (81 atoms): 3,601 to 4,117 s each on 16 vCPUs (Intel Xeon).", "r²SCAN+rVV10 force constants by finite differences in the DFT code, 6 runs (81 atoms): 2,899 to 9,507 s each on 16 vCPUs (AMD EPYC, Intel Xeon).", "r²SCAN+rVV10 force constants by finite differences in the DFT code (17 atoms): 1,446 s on 8 vCPUs (Intel Xeon)."]}